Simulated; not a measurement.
{"formula": "AuPuF6", "space_group": "P-1", "property": "effective masses", "method": {"name": "r²SCAN without spin–orbit coupling or phonons, as the bare bands' conductivity masses, averaged over each edge's carriers at 300 K", "program": "The DFT code and BoltzTraP2 26.3.1"}, "notes": ["A carrier's mass is the harmonic mean over directions.", "The distance to the next band is the least at one k-point, among the states within 0.1 eV of the edge.", "The moments are held in their order, which a real crystal may have lost at 300 K. Another order, even of nearly the same energy, can halve or double a heavy mass.", "Values are capped at 50 mₑ. A heavier mass is only rough, and the interpolation's noise can make it far too light.", "In reality an actinide's 5f bands are much changed by spin–orbit coupling and by correlation, which are left out, so the figures for any edge that is made of them are only a rough guide.", "The remaining notes are on the crystal's structure and ground state.", "A partly filled 5f shell has several states in r²SCAN, and a calculation can end in one that is up to 0.1 eV per atom above the lowest, with another gap and another ranking of the magnetic orders. An order of the 5f electrons can distort a crystal far more here than it really does: in our tests it strained a cubic one by 3.5%.", "r²SCAN puts the filled 5f levels of plutonium too high and the empty ones too low, so the real gap may be much wider than r²SCAN's, as it was by 1.5 to 2 eV in our tests of three dioxides.", "r²SCAN can choose the wrong magnetic order, or give one to a crystal that really has none."], "caution": "Some of these results are doubtful; see the notes after them.", "structure": {"cell": {"a": 3.948, "b": 4.934, "c": 6.037, "alpha": 83.01, "beta": 80.84, "gamma": 67.18}, "sites": [["Au", "1a", 0, 0, 0], ["Pu", "1h", 0.5, 0.5, 0.5], ["F", "2i", 0.0755, 0.4348, 0.3104], ["F", "2i", 0.2463, 0.9359, 0.658], ["F", "2i", 0.4662, 0.7406, 0.1551]], "relaxed_in": "r²SCAN", "starting_structure": "a calculated one from the Open Quantum Materials Database"}, "values": {"electron_mass_mₑ": 14, "electron_masses_by_direction_mₑ": {"along a": 4.8, "at 9° from [01−1]": "over 50", "at 21° from [1−1−1]": "over 50"}, "electron_density_of_states_mass_mₑ": 14, "effective_density_of_conduction_states_at_300_K_per_cm3": 1.4e+21, "distance_to_the_next_conduction_band_of_its_spin_eV": 0.27, "hole_mass_mₑ": 9.4, "hole_masses_by_direction_mₑ": {"at 29° from [101]": 6.5, "at 14° from [10−1]": 8.8, "at 6° from b": 19}, "hole_density_of_states_mass_mₑ": 7.3, "effective_density_of_valence_states_at_300_K_per_cm3": 4.9e+20, "distance_to_the_next_valence_band_of_its_spin_eV": 0.73}, "ground_state": {"method": "r²SCAN", "program": "dft", "energy_above_hull_meV_per_atom": 56, "magnetic_order": "antiferromagnetic", "kind_of_order_is_decided_in_this_method": false}, "notes_on_the_results": {"notes": ["Electrons: 4.85 mₑ along a, 280 at 9° from [01−1] and 980 at 21° from [1−1−1], with a harmonic mean of 14.2. Their density-of-states mass, with all bands and valleys, is 14.4 mₑ. At the edge's own wavevector, the next band of its spin lies 0.37 eV higher. Among the states within 0.1 eV of the edge, that vertical distance falls to about 0.27 eV.", "The gap of these bands, 0.88 eV, is well under HSE06's, 2.37, so their edges may be other states than the real ones, or have other shapes.", "The magnetic cell is twice as large as the crystal's primitive cell. That folds the bands, so the next band can be the same one, brought from another wavevector.", "The remaining notes are on the crystal's structure and ground state.", "The crystal's relaxation began in space group R-3 with 8 atoms in the primitive cell, and didn't keep that symmetry.", "The ground state's moments on plutonium are the spins alone, without the orbital moments that spin–orbit coupling brings. The real moments on plutonium, and their order, may be quite different, or they may vanish.", "The magnetic order is undecided, since the orders that were compared may have ended in different structures or states."], "on_the_method": {"known_error": "We have no test on magnets or on bands as narrow as its electrons' and holes', whose masses depend strongly on the functional, and whose real carriers often hop as small polarons."}}, "run_times": {"this_property": ["r²SCAN single point with band energies (16 atoms, 200 k-points, bands at 146 k-points, spin-polarised): 3.9 min on 4 vCPUs (Intel Xeon).", "r²SCAN single point with band energies, 3 runs (16 atoms, 200 k-points, spin-polarised): from 80 s (bands at 300 k-points) to 7.2 min (bands at 320 k-points) on 16 vCPUs (Intel Xeon), summing to 13 min.", "BoltzTraP2, band interpolation and Boltzmann transport (16 atoms, 8 bands, 406 irreducible k-points): 7 s on 4 vCPUs (AMD EPYC).", "Together these used 3.8 vCPU-hours."]}}